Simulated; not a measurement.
{"material": "amorphous SiO₂/largely crystalline HfO₂ with an oxide layer of 75% Th and 25% Ge", "family": "dipole layers between amorphous silica and largely crystalline hafnia", "design": {"dopant": "Ge", "codopant": "Th", "share": 75}, "added_cations_1e14_per_cm2": {"Ge": 1.81, "Th": 5.44}, "method": "Learned potentials made this structure. NEP89 quenched the two films, and PET-MAD relaxed them, and then, with every mass set to 25 u, melted the middle of the stack at 5000 K, held it at 3200 K for 4.5 ps, cooled it to 1400 K in 9 ps and then to 100 K, and relaxed it. r²SCAN at 500 eV (PAW, Γ point, dipole correction) then relaxed it for up to 12 steps, towards 0.12 eV/Å. Atoms tagged 0 stayed where the potentials put them, and those tagged 2 moved as one body. The undoped stacks' and crystalline oxides' values were calculated beforehand in the DFT code, with the same PAW files. A threshold shift is the vacuum step of a blank, which is the same stack with a layer of HfO₂, less this stack's.", "check_against_measurements": "This method missed its check: for six elements, differences between mean shifts were 0.32 V off, where 0.25 was allowed and predicting no change gives 0.44. That supports a large change's direction, and not its size. The other quantities are unchecked. No measured shift was compared for Ge. No measured shift was compared for Th.", "limits": "There is no silicon channel, gate metal or fixed charge, and the layer was put at the interface by hand. The potentials have no explicit long-range electrostatics. PET-MAD's energies favour large dipoles more than r²SCAN's do, so it probably exaggerates differences between layers. The slab's free faces can set its gap. The melt's height is fixed by an assumed volume for each oxide, which the added thickness mostly repeats.", "note": "This is one small glass. Its step scatters from glass to glass by 0.6 to 1.2 V, depending on the layer, so only the mean of many is a prediction. A state's shares are as the DFT code divides it among the atoms, and another division would give other shares.", "zero_of_the_shifts": "The blank only adds HfO₂ to HfO₂, which should shift nothing, yet its vacuum step lies 0.26 ± 0.05 V from that of the stack with no layer, for an unknown cause. So the zero of these shifts is unsure by about that much, and those from the blank were mostly more negative than the measured ones.", "threshold_shift_of_all_cells_V": {"mean": -0.305, "standard_error": 0.062, "cells": 126, "mean_from_the_stack_with_no_layer": -0.036}, "r2SCAN": {"vacuum_step_hafnia_less_silica_eV": -0.339, "slab_gap_eV": 4.426, "highest_filled_state_shares": {"Si": 0.0, "O": 0.85, "Hf": 0.04, "Th": 0.11, "Ge": 0.0}, "lowest_empty_state_shares": {"Si": 0.06, "O": 0.57, "Hf": 0.19, "Th": 0.15, "Ge": 0.03}, "threshold_shift_V": -1.803, "largest_force_left_eV_per_angstrom": 0.08, "dopants": {"Ge": {"effective_coordination_number": 4.3, "oxygen_bond_angstrom": 1.774, "share_of_its_oxygens_on_Si": 0.38, "share_of_its_oxygens_on_Hf": 0.5}, "Th": {"effective_coordination_number": 5.42, "oxygen_bond_angstrom": 2.311, "share_of_its_oxygens_on_Si": 0.31, "share_of_its_oxygens_on_Hf": 0.69}}, "Si_O_Si_bridges": 42, "oxygens_on_one_Si": 12, "O_O_bonds": 0}, "structure_from_the_learned_potentials": {"cell_angstrom": [10.5, 10.5, 30.0], "elements": "Si Si O O O Si O Si Si O O Si O O Si O O O O O O Si O O Si Si Si Si O O O Si O O O O Si O Si O O O O O Si O O O Si O O Si O Si O O Si O O O Si O Si O O O O O Si O Si O Hf O Hf O O O O O O O O O Hf Hf Hf Hf O O O O O O O Hf Hf Hf O O O O O Hf Hf O O O O Hf O Hf O O O Hf O Hf Hf O Hf O O Hf O O O O Hf Hf Hf O Hf O O O O O Hf O Hf O O O Th O Ge O Th Th O O O O O O O Ge Th O O Th O Th O O O O", "tags": "110100111011100001001011010000100110001000000011011111000101111100111011111111111121212121222112112221222221222212122122121212212121112121111222111111111111111111111111", "positions_angstrom": [[9.349, 6.201, 11.657], [5.746, 7.542, 9.663], [6.332, 1.3, 5.37], [5.743, 2.558, 13.569], [5.314, 8.679, 8.577], [4.929, 1.329, 6.224], [6.314, 0.337, 12.442], [8.348, 3.436, 10.689], [1.679, 5.082, 11.745], [9.841, 3.925, 7.097], [3.878, 2.39, 11.648], [8.789, 4.571, 15.488], [0.398, 6.023, 11.684], [1.359, 10.039, 5.617], [8.41, 9.022, 7.564], [3.289, 8.158, 5.797], [5.456, 6.79, 6.593], [8.483, 4.83, 11.57], [3.045, 9.826, 7.81], [9.927, 9.384, 7.135], [4.528, 6.656, 10.196], [8.284, 3.799, 7.559], [1.652, 1.154, 10.859], [1.011, 9.51, 16.425], [10.483, 0.13, 6.262], [8.684, 8.646, 13.364], [7.74, 1.018, 6.144], [6.879, 6.454, 7.288], [4.402, 2.863, 6.304], [0.426, 1.409, 7.132], [9.579, 2.404, 10.993], [3.821, 6.833, 6.576], [3.861, 0.31, 5.533], [6.335, 7.128, 16.962], [8.851, 7.018, 12.972], [8.003, 7.577, 6.959], [0.567, 2.962, 7.523], [3.082, 6.84, 8.054], [0.676, 2.452, 10.659], [7.867, 2.301, 7.131], [8.279, 9.181, 9.156], [9.19, 0.723, 5.391], [6.716, 6.516, 8.907], [3.444, 5.372, 5.95], [4.472, 10.071, 8.583], [1.948, 3.514, 6.949], [4.95, 5.939, 14.842], [4.071, 0.143, 10.063], [2.856, 9.693, 6.179], [10.322, 4.588, 15.032], [7.103, 2.631, 11.315], [3.488, 5.81, 9.258], [6.614, 8.11, 10.92], [8.081, 1.622, 15.331], [8.104, 3.951, 9.151], [0.556, 2.949, 9.141], [3.469, 4.04, 6.899], [1.276, 3.533, 11.689], [7.447, 10.14, 6.926], [5.176, 4.334, 17.369], [6.911, 1.794, 12.697], [3.315, 0.045, 12.617], [4.447, 3.305, 12.888], [4.935, 4.706, 12.303], [3.98, 4.497, 8.404], [5.157, 0.792, 7.757], [2.405, 5.396, 10.343], [8.744, 9.333, 11.853], [3.265, 0.92, 11.266], [7.414, 4.981, 6.863], [8.2, 8.51, 10.588], [9.014, 7.129, 10.391], [7.801, 6.56, 20.505], [2.619, 5.713, 15.888], [7.559, 1.147, 20.504], [4.583, 7.847, 13.205], [2.48, 3.202, 16.846], [9.558, 5.351, 20.516], [6.12, 10.357, 20.19], [1.193, 2.142, 14.429], [2.527, 5.083, 20.346], [9.335, 2.571, 20.914], [2.406, 9.401, 24.621], [5.951, 7.51, 20.9], [2.404, 2.717, 23.096], [1.73, 3.983, 15.085], [5.904, 7.966, 23.101], [10.007, 9.032, 19.454], [4.154, 6.563, 22.615], [5.068, 4.917, 20.436], [9.406, 9.398, 24.626], [7.654, 9.085, 22.809], [2.404, 1.341, 24.568], [9.453, 7.814, 21.012], [7.455, 2.335, 18.859], [4.156, 0.052, 24.193], [3.046, 6.991, 14.299], [2.25, 3.502, 18.955], [2.405, 6.592, 24.571], [0.655, 9.085, 22.806], [0.658, 6.564, 22.615], [3.591, 10.017, 18.377], [0.654, 3.835, 22.803], [5.905, 2.718, 23.096], [7.656, 0.051, 24.194], [2.402, 4.15, 24.622], [7.653, 6.565, 22.615], [3.638, 8.09, 16.032], [4.154, 1.314, 22.612], [7.655, 5.301, 24.195], [0.657, 1.313, 22.61], [9.405, 2.717, 23.095], [7.349, 5.042, 19.254], [5.906, 4.146, 24.625], [3.675, 0.507, 15.331], [4.154, 5.301, 24.197], [7.656, 1.313, 22.611], [4.587, 6.205, 16.807], [0.656, 5.301, 24.194], [9.405, 6.588, 24.569], [0.479, 1.279, 20.54], [4.155, 3.835, 22.808], [3.715, 7.043, 18.495], [9.405, 7.967, 23.1], [5.91, 2.409, 20.968], [4.158, 9.088, 22.804], [9.405, 1.337, 24.564], [2.418, 7.661, 21.015], [2.406, 7.968, 23.099], [2.499, 8.605, 17.677], [0.656, 0.052, 24.192], [9.27, 0.045, 20.589], [4.119, 6.603, 20.493], [8.35, 3.081, 16.061], [5.904, 9.395, 24.63], [0.908, 7.662, 18.776], [9.406, 4.148, 24.623], [1.233, 10.135, 19.777], [5.846, 3.631, 19.269], [9.35, 0.741, 15.772], [0.9, 6.266, 20.316], [5.906, 1.335, 24.563], [7.656, 3.835, 22.806], [5.902, 6.586, 24.571], [4.089, 0.537, 20.269], [7.675, 5.088, 14.483], [9.704, 9.574, 16.276], [7.174, 8.569, 13.95], [4.557, 2.305, 16.23], [1.489, 0.06, 14.249], [1.881, 8.439, 13.819], [4.189, 2.361, 18.745], [2.332, 2.286, 20.784], [9.82, 9.378, 14.207], [3.592, 3.339, 14.293], [2.287, 5.347, 13.216], [8.422, 7.536, 18.812], [8.025, 7.062, 17.184], [5.196, 9.816, 14.026], [9.204, 9.91, 17.922], [8.952, 7.98, 16.045], [9.297, 3.851, 18.805], [8.706, 5.426, 16.917], [6.296, 6.23, 13.208], [6.582, 1.053, 15.676], [0.612, 2.342, 18.83], [0.8, 4.909, 18.627], [8.191, 1.812, 13.693]]}, "structure_after_r2SCAN": {"cell_angstrom": [10.5, 10.5, 30.0], "elements": "Si Si O O O Si O Si Si O O Si O O Si O O O O O O Si O O Si Si Si Si O O O Si O O O O Si O Si O O O O O Si O O O Si O O Si O Si O O Si O O O Si O Si O O O O O Si O Si O Hf O Hf O O O O O O O O O Hf Hf Hf Hf O O O O O O O Hf Hf Hf O O O O O Hf Hf O O O O Hf O Hf O O O Hf O Hf Hf O Hf O O Hf O O O O Hf Hf Hf O Hf O O O O O Hf O Hf O O O Th O Ge O Th Th O O O O O O O Ge Th O O Th O Th O O O O", "tags": "110100111011100001001011010000100110001000000011011111000101111100111011111111111121212121222112112221222221222212122122121212212121112121111222111111111111111111111111", "positions_angstrom": [[9.339, 6.092, 11.606], [5.722, 7.526, 9.656], [6.332, 1.3, 5.37], [5.628, 2.245, 13.468], [5.314, 8.679, 8.577], [4.929, 1.329, 6.224], [6.311, 0.162, 12.192], [8.33, 3.321, 10.65], [1.603, 4.97, 11.711], [9.841, 3.925, 7.097], [3.713, 2.273, 11.625], [8.629, 4.233, 15.458], [0.404, 6.021, 11.599], [1.359, 10.039, 5.617], [8.41, 9.022, 7.564], [3.289, 8.158, 5.797], [5.456, 6.79, 6.593], [8.581, 4.666, 11.551], [3.045, 9.826, 7.81], [9.927, 9.384, 7.135], [4.509, 6.632, 10.19], [8.284, 3.799, 7.559], [1.555, 1.04, 10.759], [0.801, 9.119, 16.475], [10.483, 0.13, 6.262], [8.605, 8.443, 13.336], [7.74, 1.018, 6.144], [6.879, 6.454, 7.288], [4.402, 2.863, 6.304], [0.426, 1.409, 7.132], [9.484, 2.181, 10.856], [3.821, 6.833, 6.576], [3.861, 0.31, 5.533], [6.118, 6.723, 16.989], [8.783, 6.832, 12.942], [8.003, 7.577, 6.959], [0.567, 2.962, 7.523], [3.082, 6.84, 8.054], [0.587, 2.337, 10.616], [7.867, 2.301, 7.131], [8.279, 9.181, 9.156], [9.19, 0.723, 5.391], [6.716, 6.516, 8.907], [3.444, 5.372, 5.95], [4.472, 10.071, 8.583], [1.948, 3.514, 6.949], [4.833, 5.709, 14.845], [4.032, 0.099, 10.052], [2.856, 9.693, 6.179], [10.169, 4.221, 15.035], [7.053, 2.579, 11.287], [3.461, 5.788, 9.266], [6.588, 8.081, 10.908], [7.927, 1.29, 15.27], [8.104, 3.951, 9.151], [0.556, 2.949, 9.141], [3.469, 4.04, 6.899], [1.082, 3.454, 11.654], [7.447, 10.14, 6.926], [4.987, 3.903, 17.346], [6.858, 1.608, 12.582], [3.171, -0.128, 12.531], [4.354, 3.103, 12.883], [4.874, 4.501, 12.32], [3.98, 4.497, 8.404], [5.157, 0.792, 7.757], [2.413, 5.278, 10.345], [8.77, 9.18, 11.858], [3.134, 0.807, 11.227], [7.414, 4.981, 6.863], [8.178, 8.437, 10.565], [8.935, 7.023, 10.354], [7.589, 5.986, 20.466], [2.501, 5.302, 15.839], [7.394, 0.566, 20.449], [4.493, 7.62, 13.219], [2.278, 2.773, 16.785], [9.325, 4.753, 20.456], [5.982, 9.772, 20.127], [1.1, 1.836, 14.281], [2.289, 4.511, 20.315], [9.144, 1.968, 20.848], [2.197, 8.759, 24.583], [5.731, 6.884, 20.876], [2.195, 2.074, 23.057], [1.586, 3.638, 15.022], [5.694, 7.323, 23.063], [9.738, 8.461, 19.411], [3.945, 5.92, 22.577], [4.806, 4.304, 20.404], [9.196, 8.755, 24.588], [7.445, 8.442, 22.77], [2.194, 0.698, 24.53], [9.268, 7.198, 20.976], [7.257, 1.787, 18.807], [3.947, -0.591, 24.155], [2.953, 6.735, 14.326], [2.024, 2.965, 18.906], [2.196, 5.949, 24.532], [0.445, 8.442, 22.767], [0.448, 5.921, 22.576], [3.436, 9.52, 18.375], [0.445, 3.192, 22.764], [5.695, 2.075, 23.057], [7.446, -0.592, 24.156], [2.193, 3.507, 24.584], [7.444, 5.922, 22.577], [3.333, 7.677, 16.127], [3.944, 0.671, 22.573], [7.446, 4.658, 24.156], [0.448, 0.67, 22.572], [9.196, 2.074, 23.057], [7.134, 4.486, 19.217], [5.697, 3.503, 24.586], [3.579, 0.136, 15.24], [3.945, 4.658, 24.158], [7.447, 0.67, 22.573], [4.369, 5.798, 16.819], [0.446, 4.658, 24.155], [9.196, 5.945, 24.53], [0.29, 0.682, 20.477], [3.946, 3.193, 22.769], [3.472, 6.549, 18.516], [9.196, 7.324, 23.061], [5.705, 1.8, 20.91], [3.949, 8.445, 22.766], [9.196, 0.694, 24.526], [2.189, 7.072, 20.981], [2.197, 7.325, 23.06], [2.226, 8.161, 17.774], [0.446, -0.591, 24.153], [9.09, -0.561, 20.619], [3.881, 6.007, 20.473], [8.155, 2.744, 16.019], [5.695, 8.752, 24.591], [0.636, 7.093, 18.749], [9.196, 3.505, 24.584], [1.008, 9.555, 19.618], [5.643, 3.094, 19.232], [9.148, 0.409, 15.82], [0.649, 5.695, 20.279], [5.697, 0.693, 24.524], [7.446, 3.193, 22.767], [5.693, 5.944, 24.532], [3.966, 0.033, 20.226], [7.562, 4.775, 14.413], [9.502, 9.209, 16.274], [7.073, 8.403, 13.849], [4.376, 1.93, 16.227], [1.402, -0.275, 14.314], [1.802, 8.168, 13.739], [3.987, 1.862, 18.662], [2.136, 1.679, 20.743], [9.712, 9.091, 14.268], [3.511, 3.069, 14.284], [2.188, 5.126, 13.198], [8.178, 7.038, 18.802], [7.813, 6.674, 17.141], [5.113, 9.679, 13.783], [8.936, 9.439, 17.922], [8.714, 7.616, 15.996], [9.075, 3.29, 18.733], [8.51, 5.046, 16.897], [6.204, 6.041, 13.232], [6.42, 0.71, 15.533], [0.404, 1.788, 18.784], [0.574, 4.352, 18.578], [8.094, 1.549, 13.642]]}, "run_times": ["melt and quench of 2 cells with the learned potential PET-MAD, 64 runs (168 atoms): 3,576 to 6,918 s each on 4 vCPUs (AMD EPYC, Intel Xeon).", "r²SCAN relaxation, 127 runs (168 atoms): 183 to 1,219 s each on 16 vCPUs (AMD EPYC, Intel Xeon).", "HSE06 single point, 4 runs (168 atoms): 518 to 1,259 s each on 16 vCPUs (AMD EPYC, Intel Xeon)."]}